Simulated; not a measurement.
{"material": "amorphous Al₀.₈Si₀.₂O₀.₃₆N₀.₈₃ on GaN", "family": "amorphous insulators on GaN and silicon carbide", "design": {"channel": "GaN", "host": "Al", "guest": "Si", "share": 0.2, "nitrogen": 0.7}, "what": "one periodic stack of partly crystallised Al₀.₈Si₀.₂O₀.₃₆N₀.₈₃ and GaN(0001), with two interfaces", "formula": "Al53Ga120H18N179O26Si13", "method": "Quenched from the melt with the learned potential PET-MAD, and partly relaxed in r²SCAN with the channel's inner planes held. The barriers use this stack's line-up, HSE06 edges for the channel, and dielectric-dependent PBE0 edges for the vibrating glass. The channel is two mirrored halves, whose backs are capped with hydrogen and face each other across a gap.", "check_against_measurements": {"summary": "Barriers for holes were compared with 18 photoemission values from three groups, mostly of simple oxides on GaN. A change of insulator within one group's values was 0.63 eV off, against 1.03 eV for predicting no change, but among the metal oxides alone it was hardly better than predicting no change. Barriers for electrons failed the same check (1.6 eV off, no better than no change), and oxynitrides, the interface's own dipole and the other properties are unchecked.", "properties": {"barrier for holes": {"bar": "missed, with an error in a change of 0.63 eV, where 0.5 was allowed and predicting no change gives 1.03", "least_change_taken_as_resolved": "0.65 eV"}}, "failed": {"barrier for electrons": "an error in a change of 1.63 eV, against a bar of 0.50 and 1.60 for predicting no change"}}, "known_limit": "Against 12 measured cases on GaN and SiC, ten of this method's conduction edges were within about 0.8 eV, as often high as low. MgO's was about 3 eV too low, and that of an oxide of Al and Ti 1.5 eV too high. So a change in the barrier for electrons between insulators was no better than predicting none.", "caveats": ["By our own rule, a cell is partly crystallised if its cations' strongest Bragg peak is over half a perfect crystal's. Glassy ones have 0.15 to 0.4 of it, and some lie between.", "The hybrid's gaps of these glasses can miss those of real films by about 2 eV either way. Silica's is 9.9 eV against a measured 8.9 (Afanas'ev and Stesmans, 2000), and MgO's barriers on GaN are 2.3 eV for holes and 0.1 for electrons, against a measured 1.2 and 2.8 (Supardan and colleagues, 2019)."], "quench_ps": 13.8, "partly_crystallised": true, "strongest_bragg_peak_of_the_cations": 0.579, "barriers_ev": {"electrons": 1.556, "holes": -0.148}, "r2scan_gap_at_one_k_point_ev": 0.86, "largest_force_left_ev_angstrom": 0.126, "structure_from_learned_potential": {"lattice_angstrom": [[9.567, 5.524, 0.0], [-9.567, 5.524, 0.0], [0.0, 0.0, 48.01]], "sites_fractional": [["Ga", 0.9982, 0.4994, 0.5839], ["Ga", 0.1596, 0.8284, 0.5866], ["Ga", 0.9919, 0.9948, 0.5844], ["Ga", 0.1645, 0.3328, 0.5838], ["Ga", 0.3275, 0.6631, 0.5849], ["Ga", 0.3244, 0.1608, 0.5844], ["Ga", 0.4915, 0.4921, 0.5843], ["Ga", 0.6579, 0.8256, 0.5837], ["Ga", 0.496, 0.9964, 0.5844], ["Ga", 0.6633, 0.3286, 0.5834], ["Ga", 0.8306, 0.6611, 0.5842], ["Ga", 0.8291, 0.1621, 0.5831], ["N", 0.1627, 0.6659, 0.5711], ["N", 0.3266, 0.9959, 0.5725], ["N", 0.1603, 0.1631, 0.571], ["N", 0.3301, 0.4962, 0.5701], ["N", 0.4932, 0.8279, 0.5705], ["N", 0.4943, 0.3258, 0.5718], ["N", 0.6612, 0.6582, 0.5714], ["N", 0.826, 0.9939, 0.5703], ["N", 0.6638, 0.1651, 0.5703], ["N", 0.8301, 0.4955, 0.5707], ["N", 0.9943, 0.8297, 0.5708], ["N", 0.9976, 0.3321, 0.571], ["Ga", 0.1667, 0.6673, 0.5305], ["Ga", 0.3321, 0.9989, 0.531], ["Ga", 0.1657, 0.1662, 0.5303], ["Ga", 0.3331, 0.4999, 0.53], ["Ga", 0.499, 0.8324, 0.5303], ["Ga", 0.4992, 0.3323, 0.5304], ["Ga", 0.6663, 0.6658, 0.5305], ["Ga", 0.8326, 0.9991, 0.53], ["Ga", 0.6664, 0.1664, 0.53], ["Ga", 0.8334, 0.4998, 0.53], ["Ga", 0.9997, 0.8331, 0.5305], ["Ga", 0.0, 0.3335, 0.5302], ["N", 0.0, 0.5, 0.517], ["N", 0.1667, 0.8333, 0.517], ["N", 0.0, 0.0, 0.517], ["N", 0.1667, 0.3333, 0.517], ["N", 0.3333, 0.6667, 0.517], ["N", 0.3333, 0.1667, 0.517], ["N", 0.5, 0.5, 0.517], ["N", 0.6667, 0.8333, 0.517], ["N", 0.5, 0.0, 0.517], ["N", 0.6667, 0.3333, 0.517], ["N", 0.8333, 0.6667, 0.517], ["N", 0.8333, 0.1667, 0.517], ["Ga", 0.0, 0.5, 0.4762], ["Ga", 0.1667, 0.8333, 0.4762], ["Ga", 0.0, 0.0, 0.4762], ["Ga", 0.1667, 0.3333, 0.4762], ["Ga", 0.3333, 0.6667, 0.4762], ["Ga", 0.3333, 0.1667, 0.4762], ["Ga", 0.5, 0.5, 0.4762], ["Ga", 0.6667, 0.8333, 0.4762], ["Ga", 0.5, 0.0, 0.4762], ["Ga", 0.6667, 0.3333, 0.4762], ["Ga", 0.8333, 0.6667, 0.4762], ["Ga", 0.8333, 0.1667, 0.4762], ["N", 0.1667, 0.6667, 0.4629], ["N", 0.3333, 1.0, 0.4629], ["N", 0.1667, 0.1667, 0.4629], ["N", 0.3333, 0.5, 0.4629], ["N", 0.5, 0.8333, 0.4629], ["N", 0.5, 0.3333, 0.4629], ["N", 0.6667, 0.6667, 0.4629], ["N", 0.8333, 1.0, 0.4629], ["N", 0.6667, 0.1667, 0.4629], ["N", 0.8333, 0.5, 0.4629], ["N", 0.0, 0.8333, 0.4629], ["N", 1.0, 0.3333, 0.4629], ["Ga", 0.1667, 0.6667, 0.4221], ["Ga", 0.3333, 1.0, 0.4221], ["Ga", 0.1667, 0.1667, 0.4221], ["Ga", 0.3333, 0.5, 0.4221], ["Ga", 0.5, 0.8333, 0.4221], ["Ga", 0.5, 0.3333, 0.4221], ["Ga", 0.6667, 0.6667, 0.4221], ["Ga", 0.8333, 1.0, 0.4221], ["Ga", 0.6667, 0.1667, 0.4221], ["Ga", 0.8333, 0.5, 0.4221], ["Ga", 0.0, 0.8333, 0.4221], ["Ga", 1.0, 0.3333, 0.4221], ["N", 0.0, 0.5, 0.4088], ["N", 0.1667, 0.8333, 0.4088], ["N", 0.0, 0.0, 0.4088], ["N", 0.1667, 0.3333, 0.4088], ["N", 0.3333, 0.6667, 0.4088], ["N", 0.3333, 0.1667, 0.4088], ["N", 0.5, 0.5, 0.4088], ["N", 0.6667, 0.8333, 0.4088], ["N", 0.5, 0.0, 0.4088], ["N", 0.6667, 0.3333, 0.4088], ["N", 0.8333, 0.6667, 0.4088], ["N", 0.8333, 0.1667, 0.4088], ["Ga", 0.0, 0.5, 0.368], ["Ga", 0.1667, 0.8333, 0.368], ["Ga", 0.0, 0.0, 0.368], ["Ga", 0.1667, 0.3333, 0.368], ["Ga", 0.3333, 0.6667, 0.368], ["Ga", 0.3333, 0.1667, 0.368], ["Ga", 0.5, 0.5, 0.368], ["Ga", 0.6667, 0.8333, 0.368], ["Ga", 0.5, 0.0, 0.368], ["Ga", 0.6667, 0.3333, 0.368], ["Ga", 0.8333, 0.6667, 0.368], ["Ga", 0.8333, 0.1667, 0.368], ["N", 0.1667, 0.6667, 0.3547], ["N", 0.3333, 1.0, 0.3547], ["N", 0.1667, 0.1667, 0.3547], ["N", 0.3333, 0.5, 0.3547], ["N", 0.5, 0.8333, 0.3547], ["N", 0.5, 0.3333, 0.3547], ["N", 0.6667, 0.6667, 0.3547], ["N", 0.8333, 1.0, 0.3547], ["N", 0.6667, 0.1667, 0.3547], ["N", 0.8333, 0.5, 0.3547], ["N", 0.0, 0.8333, 0.3547], ["N", 1.0, 0.3333, 0.3547], ["H", 0.3333, 1.0, 0.3334], ["H", 0.1667, 0.1667, 0.3334], ["H", 0.3333, 0.5, 0.3334], ["H", 0.5, 0.8333, 0.3334], ["H", 0.6667, 0.6667, 0.3334], ["H", 0.6667, 0.1667, 0.3334], ["H", 0.8333, 0.5, 0.3334], ["H", 0.0, 0.8333, 0.3334], ["H", 1.0, 0.3333, 0.3334], ["Ga", 0.0135, 0.5136, 0.001], ["Ga", 0.177, 0.8443, 0.9999], ["Ga", 0.0111, 0.0118, 0.9986], ["Ga", 0.176, 0.3445, 0.9978], ["Ga", 0.3454, 0.6785, 0.0006], ["Ga", 0.3398, 0.1747, 0.0017], ["Ga", 0.509, 0.5095, 0.0025], ["Ga", 0.68, 0.8462, 0.0004], ["Ga", 0.5114, 0.0152, 0.0015], ["Ga", 0.6806, 0.3502, 0.9996], ["Ga", 0.849, 0.6806, 0.9983], ["Ga", 0.8459, 0.1786, 0.9983], ["N", 0.1786, 0.6789, 0.0139], ["N", 0.3417, 0.0088, 0.0145], ["N", 0.1738, 0.1786, 0.0133], ["N", 0.3403, 0.5087, 0.0134], ["N", 0.5121, 0.8452, 0.0135], ["N", 0.5104, 0.3425, 0.014], ["N", 0.678, 0.6776, 0.0125], ["N", 0.8445, 0.012, 0.0129], ["N", 0.6808, 0.182, 0.013], ["N", 0.8459, 0.5127, 0.0133], ["N", 0.0114, 0.8464, 0.0134], ["N", 0.0103, 0.3436, 0.0128], ["Ga", 0.1682, 0.6685, 0.0544], ["Ga", 0.3338, 0.0004, 0.0546], ["Ga", 0.1669, 0.168, 0.0539], ["Ga", 0.333, 0.5002, 0.0542], ["Ga", 0.5016, 0.8347, 0.0542], ["Ga", 0.5014, 0.3339, 0.0545], ["Ga", 0.669, 0.6687, 0.0539], ["Ga", 0.8354, 0.002, 0.0538], ["Ga", 0.6692, 0.1691, 0.0539], ["Ga", 0.8348, 0.5016, 0.054], ["Ga", 0.0015, 0.8351, 0.0538], ["Ga", 0.0014, 0.3341, 0.0536], ["N", 0.0, 0.5, 0.0674], ["N", 0.1667, 0.8333, 0.0674], ["N", 0.0, 0.0, 0.0674], ["N", 0.1667, 0.3333, 0.0674], ["N", 0.3333, 0.6667, 0.0674], ["N", 0.3333, 0.1667, 0.0674], ["N", 0.5, 0.5, 0.0674], ["N", 0.6667, 0.8333, 0.0674], ["N", 0.5, 0.0, 0.0674], ["N", 0.6667, 0.3333, 0.0674], ["N", 0.8333, 0.6667, 0.0674], ["N", 0.8333, 0.1667, 0.0674], ["Ga", 0.0, 0.5, 0.1082], ["Ga", 0.1667, 0.8333, 0.1082], ["Ga", 0.0, 0.0, 0.1082], ["Ga", 0.1667, 0.3333, 0.1082], ["Ga", 0.3333, 0.6667, 0.1082], ["Ga", 0.3333, 0.1667, 0.1082], ["Ga", 0.5, 0.5, 0.1082], ["Ga", 0.6667, 0.8333, 0.1082], ["Ga", 0.5, 0.0, 0.1082], ["Ga", 0.6667, 0.3333, 0.1082], ["Ga", 0.8333, 0.6667, 0.1082], ["Ga", 0.8333, 0.1667, 0.1082], ["N", 0.1667, 0.6667, 0.1215], ["N", 0.3333, 1.0, 0.1215], ["N", 0.1667, 0.1667, 0.1215], ["N", 0.3333, 0.5, 0.1215], ["N", 0.5, 0.8333, 0.1215], ["N", 0.5, 0.3333, 0.1215], ["N", 0.6667, 0.6667, 0.1215], ["N", 0.8333, 1.0, 0.1215], ["N", 0.6667, 0.1667, 0.1215], ["N", 0.8333, 0.5, 0.1215], ["N", 0.0, 0.8333, 0.1215], ["N", 1.0, 0.3333, 0.1215], ["Ga", 0.1667, 0.6667, 0.1623], ["Ga", 0.3333, 1.0, 0.1623], ["Ga", 0.1667, 0.1667, 0.1623], ["Ga", 0.3333, 0.5, 0.1623], ["Ga", 0.5, 0.8333, 0.1623], ["Ga", 0.5, 0.3333, 0.1623], ["Ga", 0.6667, 0.6667, 0.1623], ["Ga", 0.8333, 1.0, 0.1623], ["Ga", 0.6667, 0.1667, 0.1623], ["Ga", 0.8333, 0.5, 0.1623], ["Ga", 0.0, 0.8333, 0.1623], ["Ga", 1.0, 0.3333, 0.1623], ["N", 0.0, 0.5, 0.1756], ["N", 0.1667, 0.8333, 0.1756], ["N", 0.0, 0.0, 0.1756], ["N", 0.1667, 0.3333, 0.1756], ["N", 0.3333, 0.6667, 0.1756], ["N", 0.3333, 0.1667, 0.1756], ["N", 0.5, 0.5, 0.1756], ["N", 0.6667, 0.8333, 0.1756], ["N", 0.5, 0.0, 0.1756], ["N", 0.6667, 0.3333, 0.1756], ["N", 0.8333, 0.6667, 0.1756], ["N", 0.8333, 0.1667, 0.1756], ["Ga", 0.0, 0.5, 0.2164], ["Ga", 0.1667, 0.8333, 0.2164], ["Ga", 0.0, 0.0, 0.2164], ["Ga", 0.1667, 0.3333, 0.2164], ["Ga", 0.3333, 0.6667, 0.2164], ["Ga", 0.3333, 0.1667, 0.2164], ["Ga", 0.5, 0.5, 0.2164], ["Ga", 0.6667, 0.8333, 0.2164], ["Ga", 0.5, 0.0, 0.2164], ["Ga", 0.6667, 0.3333, 0.2164], ["Ga", 0.8333, 0.6667, 0.2164], ["Ga", 0.8333, 0.1667, 0.2164], ["N", 0.1667, 0.6667, 0.2297], ["N", 0.3333, 1.0, 0.2297], ["N", 0.1667, 0.1667, 0.2297], ["N", 0.3333, 0.5, 0.2297], ["N", 0.5, 0.8333, 0.2297], ["N", 0.5, 0.3333, 0.2297], ["N", 0.6667, 0.6667, 0.2297], ["N", 0.8333, 1.0, 0.2297], ["N", 0.6667, 0.1667, 0.2297], ["N", 0.8333, 0.5, 0.2297], ["N", 0.0, 0.8333, 0.2297], ["N", 1.0, 0.3333, 0.2297], ["H", 0.3333, 1.0, 0.251], ["H", 0.1667, 0.1667, 0.251], ["H", 0.3333, 0.5, 0.251], ["H", 0.5, 0.8333, 0.251], ["H", 0.6667, 0.6667, 0.251], ["H", 0.6667, 0.1667, 0.251], ["H", 0.8333, 0.5, 0.251], ["H", 0.0, 0.8333, 0.251], ["H", 1.0, 0.3333, 0.251], ["N", 0.1021, 0.9724, 0.6784], ["O", 0.8411, 0.0979, 0.8079], ["N", 0.2985, 0.3208, 0.8333], ["N", 0.1622, 0.333, 0.6255], ["Al", 0.4811, 0.6515, 0.6377], ["Al", 0.5215, 0.865, 0.9508], ["Al", 0.8234, 0.3214, 0.6363], ["O", 0.8878, 0.8767, 0.8045], ["N", 0.7948, 0.1579, 0.7191], ["N", 0.9761, 0.4171, 0.9103], ["Al", 0.6535, 0.2728, 0.7968], ["Al", 0.455, 0.7488, 0.7954], ["N", 0.8375, 0.4627, 0.7594], ["Al", 0.0258, 0.854, 0.9461], ["N", 0.6509, 0.6092, 0.7656], ["O", 0.5181, 0.9415, 0.7148], ["Si", 0.521, 0.4981, 0.7876], ["Si", 0.3715, 0.1928, 0.8973], ["Al", 0.4895, 0.1828, 0.7356], ["Al", 0.1988, 0.6903, 0.9478], ["O", 0.2252, 0.7254, 0.7149], ["O", 0.5759, 0.4041, 0.8073], ["Al", 0.9376, 0.7793, 0.8256], ["Si", 0.9949, 0.664, 0.6378], ["Al", 0.968, 0.3893, 0.841], ["N", 0.3133, 0.3114, 0.6742], ["N", 0.8291, 0.7228, 0.8575], ["Al", 0.2704, 0.4182, 0.807], ["N", 0.4264, 0.5693, 0.9116], ["N", 0.2632, 0.4441, 0.7255], ["Si", 0.7815, 0.9353, 0.7993], ["N", 0.981, 0.9932, 0.6248], ["N", 0.6761, 0.362, 0.9582], ["O", 0.6862, 0.8837, 0.9606], ["O", 0.9964, 0.6625, 0.6733], ["Al", 0.6297, 0.0027, 0.7483], ["O", 0.2871, 0.1652, 0.6254], ["O", 0.5112, 0.8806, 0.9136], ["N", 0.5636, 0.5127, 0.8626], ["N", 0.4242, 0.2003, 0.8644], ["N", 0.4617, 0.8626, 0.7666], ["Si", 0.3488, 0.3762, 0.7416], ["Al", 0.911, 0.1102, 0.7416], ["Al", 0.6592, 0.9895, 0.6341], ["Al", 0.3522, 0.0188, 0.949], ["N", 0.4955, 0.111, 0.811], ["Si", 0.9307, 0.2596, 0.7974], ["Al", 0.423, 0.0029, 0.7809], ["N", 0.0214, 0.6897, 0.8105], ["Al", 0.9575, 0.802, 0.6908], ["Al", 0.9744, 0.539, 0.7879], ["O", 0.6406, 0.9789, 0.6706], ["N", 0.0359, 0.86, 0.9062], ["Al", 0.4955, 0.334, 0.9506], ["N", 0.7697, 0.948, 0.7616], ["N", 0.1251, 0.8191, 0.6256], ["N", 0.719, 0.6029, 0.9067], ["Al", 0.0164, 0.3632, 0.9452], ["Al", 0.6574, 0.1249, 0.6919], ["Al", 0.8204, 0.8213, 0.6355], ["N", 0.19, 0.8498, 0.9589], ["Al", 0.7642, 0.5442, 0.9408], ["Al", 0.2032, 0.8694, 0.8921], ["O", 0.5235, 0.0054, 0.6212], ["N", 0.8287, 0.708, 0.7206], ["N", 0.8288, 0.6499, 0.6258], ["N", 0.1518, 0.4913, 0.6726], ["Al", 0.9884, 0.1607, 0.6368], ["N", 0.0036, 0.0692, 0.8591], ["Si", 0.8337, 0.3143, 0.7435], ["Al", 0.5078, 0.8708, 0.8424], ["Al", 0.6847, 0.1933, 0.9479], ["N", 0.2135, 0.1703, 0.9082], ["N", 0.8747, 0.6955, 0.9597], ["O", 0.8065, 0.7837, 0.671], ["N", 0.3628, 0.6893, 0.96], ["N", 0.6503, 0.1944, 0.7576], ["Al", 0.1189, 0.1346, 0.6915], ["Si", 0.5267, 0.0316, 0.8982], ["O", 0.1334, 0.5462, 0.7755], ["O", 0.78, 0.4377, 0.8704], ["O", 0.5424, 0.1963, 0.6974], ["N", 0.4899, 0.3482, 0.9132], ["Si", 0.738, 0.5582, 0.8712], ["Si", 0.3143, 0.3219, 0.6382], ["Al", 0.8044, 0.3149, 0.8908], ["Al", 0.348, 0.8628, 0.7347], ["Al", 0.4625, 0.3417, 0.8414], ["O", 0.057, 0.5277, 0.9622], ["Al", 0.4046, 0.0504, 0.8457], ["N", 0.0151, 0.0187, 0.9579], ["N", 0.4531, 0.584, 0.8082], ["Al", 0.1157, 0.4461, 0.7458], ["O", 0.7996, 0.2778, 0.6715], ["Al", 0.4843, 0.3247, 0.6904], ["O", 0.6876, 0.3542, 0.624], ["N", 0.2219, 0.6992, 0.9071], ["Al", 0.1222, 0.2152, 0.8398], ["N", 0.3514, 0.3833, 0.7755], ["O", 0.4791, 0.7261, 0.864], ["N", 0.9552, 0.272, 0.7622], ["N", 0.3704, 0.0305, 0.9096], ["N", 0.3153, 0.6289, 0.6235], ["Al", 0.3066, 0.4857, 0.6884], ["O", 0.0551, 0.1255, 0.7249], ["O", 0.4897, 0.4862, 0.9633], ["Si", 0.0921, 0.5528, 0.8914], ["N", 0.5191, 0.0271, 0.9615], ["N", 0.1824, 0.3532, 0.9558], ["Al", 0.6646, 0.6602, 0.6921], ["Si", 0.1643, 0.501, 0.6374], ["Al", 0.7299, 0.7759, 0.7452], ["N", 0.6284, 0.8435, 0.8182], ["O", 0.6271, 0.4845, 0.6754], ["N", 0.076, 0.3304, 0.8183], ["N", 0.5295, 0.006, 0.8642], ["Al", 0.171, 0.729, 0.8345], ["N", 0.4785, 0.4695, 0.6256], ["Al", 0.1355, 0.98, 0.6411], ["N", 0.6528, 0.815, 0.6242], ["N", 0.0005, 0.5031, 0.6264], ["N", 0.8545, 0.1917, 0.9572], ["Al", 0.5615, 0.6619, 0.8409], ["N", 0.3489, 0.0182, 0.748], ["N", 0.4812, 0.6461, 0.6763], ["Al", 0.4054, 0.71, 0.8976], ["N", 0.4595, 0.3335, 0.7274], ["O", 0.0027, 0.1845, 0.6735], ["Al", 0.8502, 0.0163, 0.9441], ["Al", 0.3591, 0.5205, 0.9473], ["N", 0.8545, 0.9731, 0.9056], ["N", 0.2258, 0.8896, 0.8544], ["N", 0.3388, 0.1727, 0.9618], ["Al", 0.7751, 0.5718, 0.7474], ["N", 0.6715, 0.1726, 0.9104], ["N", 0.0909, 0.5577, 0.857], ["Al", 0.6562, 0.4888, 0.6384], ["Al", 0.0573, 0.0357, 0.8933], ["Al", 0.5476, 0.8262, 0.6926], ["O", 0.6392, 0.779, 0.7156], ["Al", 0.8637, 0.0833, 0.8746], ["Al", 0.9436, 0.2896, 0.692], ["N", 0.8297, 0.1627, 0.6233], ["N", 0.8528, 0.3547, 0.8091], ["Si", 0.5272, 0.5047, 0.8997], ["N", 0.9836, 0.4284, 0.7182], ["Al", 0.1851, 0.1838, 0.9456], ["Al", 0.8493, 0.7941, 0.895], ["O", 0.3489, 0.7745, 0.8207], ["O", 0.8684, 0.2413, 0.8649], ["Al", 0.0919, 0.5904, 0.6961]]}, "structure_after_r2scan": {"lattice_angstrom": [[9.567, 5.524, 0.0], [-9.567, 5.524, 0.0], [0.0, 0.0, 48.01]], "sites_fractional": [["Ga", 0.9954, 0.4953, 0.5841], ["Ga", 0.1563, 0.824, 0.5868], ["Ga", 0.9894, 0.991, 0.5846], ["Ga", 0.1618, 0.3289, 0.584], ["Ga", 0.3248, 0.6592, 0.585], ["Ga", 0.3219, 0.1573, 0.5846], ["Ga", 0.4885, 0.4882, 0.5846], ["Ga", 0.6554, 0.8216, 0.5839], ["Ga", 0.4936, 0.9928, 0.5845], ["Ga", 0.661, 0.3255, 0.5835], ["Ga", 0.8281, 0.6574, 0.5845], ["Ga", 0.8261, 0.158, 0.5834], ["N", 0.1601, 0.6621, 0.5712], ["N", 0.3241, 0.9925, 0.5726], ["N", 0.1581, 0.1597, 0.5711], ["N", 0.3277, 0.4924, 0.5701], ["N", 0.491, 0.8244, 0.5705], ["N", 0.4921, 0.3225, 0.5719], ["N", 0.6589, 0.6544, 0.5715], ["N", 0.8237, 0.9904, 0.5704], ["N", 0.6614, 0.1621, 0.5704], ["N", 0.828, 0.4923, 0.5707], ["N", 0.9918, 0.8263, 0.5709], ["N", 0.995, 0.3285, 0.5711], ["Ga", 0.1664, 0.6669, 0.5307], ["Ga", 0.3319, 0.9986, 0.5311], ["Ga", 0.1654, 0.1659, 0.5304], ["Ga", 0.3329, 0.4996, 0.5301], ["Ga", 0.4988, 0.8321, 0.5304], ["Ga", 0.499, 0.3321, 0.5305], ["Ga", 0.666, 0.6654, 0.5306], ["Ga", 0.8324, 0.9987, 0.5302], ["Ga", 0.6661, 0.1662, 0.5301], ["Ga", 0.8333, 0.4996, 0.5301], ["Ga", 0.9993, 0.8327, 0.5306], ["Ga", 0.9998, 0.3332, 0.5303], ["N", 0.0, 0.5, 0.517], ["N", 0.1667, 0.8333, 0.517], ["N", 0.0, 0.0, 0.517], ["N", 0.1667, 0.3333, 0.517], ["N", 0.3333, 0.6667, 0.517], ["N", 0.3333, 0.1667, 0.517], ["N", 0.5, 0.5, 0.517], ["N", 0.6667, 0.8333, 0.517], ["N", 0.5, 0.0, 0.517], ["N", 0.6667, 0.3333, 0.517], ["N", 0.8333, 0.6667, 0.517], ["N", 0.8333, 0.1667, 0.517], ["Ga", 0.0, 0.5, 0.4762], ["Ga", 0.1667, 0.8333, 0.4762], ["Ga", 0.0, 0.0, 0.4762], ["Ga", 0.1667, 0.3333, 0.4762], ["Ga", 0.3333, 0.6667, 0.4762], ["Ga", 0.3333, 0.1667, 0.4762], ["Ga", 0.5, 0.5, 0.4762], ["Ga", 0.6667, 0.8333, 0.4762], ["Ga", 0.5, 0.0, 0.4762], ["Ga", 0.6667, 0.3333, 0.4762], ["Ga", 0.8333, 0.6667, 0.4762], ["Ga", 0.8333, 0.1667, 0.4762], ["N", 0.1667, 0.6667, 0.4629], ["N", 0.3333, 1.0, 0.4629], ["N", 0.1667, 0.1667, 0.4629], ["N", 0.3333, 0.5, 0.4629], ["N", 0.5, 0.8333, 0.4629], ["N", 0.5, 0.3333, 0.4629], ["N", 0.6667, 0.6667, 0.4629], ["N", 0.8333, 1.0, 0.4629], ["N", 0.6667, 0.1667, 0.4629], ["N", 0.8333, 0.5, 0.4629], ["N", 0.0, 0.8333, 0.4629], ["N", 1.0, 0.3333, 0.4629], ["Ga", 0.1667, 0.6667, 0.4221], ["Ga", 0.3333, 1.0, 0.4221], ["Ga", 0.1667, 0.1667, 0.4221], ["Ga", 0.3333, 0.5, 0.4221], ["Ga", 0.5, 0.8333, 0.4221], ["Ga", 0.5, 0.3333, 0.4221], ["Ga", 0.6667, 0.6667, 0.4221], ["Ga", 0.8333, 1.0, 0.4221], ["Ga", 0.6667, 0.1667, 0.4221], ["Ga", 0.8333, 0.5, 0.4221], ["Ga", 0.0, 0.8333, 0.4221], ["Ga", 1.0, 0.3333, 0.4221], ["N", 0.0, 0.5, 0.4088], ["N", 0.1667, 0.8333, 0.4088], ["N", 0.0, 0.0, 0.4088], ["N", 0.1667, 0.3333, 0.4088], ["N", 0.3333, 0.6667, 0.4088], ["N", 0.3333, 0.1667, 0.4088], ["N", 0.5, 0.5, 0.4088], ["N", 0.6667, 0.8333, 0.4088], ["N", 0.5, 0.0, 0.4088], ["N", 0.6667, 0.3333, 0.4088], ["N", 0.8333, 0.6667, 0.4088], ["N", 0.8333, 0.1667, 0.4088], ["Ga", 0.0, 0.5, 0.368], ["Ga", 0.1667, 0.8333, 0.368], ["Ga", 0.0, 0.0, 0.368], ["Ga", 0.1667, 0.3333, 0.368], ["Ga", 0.3333, 0.6667, 0.368], ["Ga", 0.3333, 0.1667, 0.368], ["Ga", 0.5, 0.5, 0.368], ["Ga", 0.6667, 0.8333, 0.368], ["Ga", 0.5, 0.0, 0.368], ["Ga", 0.6667, 0.3333, 0.368], ["Ga", 0.8333, 0.6667, 0.368], ["Ga", 0.8333, 0.1667, 0.368], ["N", 0.1667, 0.6667, 0.3547], ["N", 0.3333, 1.0, 0.3547], ["N", 0.1667, 0.1667, 0.3547], ["N", 0.3333, 0.5, 0.3547], ["N", 0.5, 0.8333, 0.3547], ["N", 0.5, 0.3333, 0.3547], ["N", 0.6667, 0.6667, 0.3547], ["N", 0.8333, 1.0, 0.3547], ["N", 0.6667, 0.1667, 0.3547], ["N", 0.8333, 0.5, 0.3547], ["N", 0.0, 0.8333, 0.3547], ["N", 1.0, 0.3333, 0.3547], ["H", 0.3333, 1.0, 0.3334], ["H", 0.1667, 0.1667, 0.3334], ["H", 0.3333, 0.5, 0.3334], ["H", 0.5, 0.8333, 0.3334], ["H", 0.6667, 0.6667, 0.3334], ["H", 0.6667, 0.1667, 0.3334], ["H", 0.8333, 0.5, 0.3334], ["H", 0.0, 0.8333, 0.3334], ["H", 1.0, 0.3333, 0.3334], ["Ga", 0.0109, 0.5102, 0.001], ["Ga", 0.1739, 0.8408, 0.9997], ["Ga", 0.0077, 0.008, 0.9985], ["Ga", 0.1727, 0.3407, 0.9977], ["Ga", 0.3422, 0.675, 0.0005], ["Ga", 0.3366, 0.1707, 0.0015], ["Ga", 0.5057, 0.5056, 0.0024], ["Ga", 0.6767, 0.843, 0.0004], ["Ga", 0.5085, 0.0117, 0.0013], ["Ga", 0.6775, 0.3468, 0.9994], ["Ga", 0.846, 0.6769, 0.998], ["Ga", 0.8429, 0.175, 0.9983], ["N", 0.1759, 0.6759, 0.0139], ["N", 0.339, 0.0054, 0.0144], ["N", 0.1711, 0.1753, 0.0133], ["N", 0.3374, 0.5055, 0.0134], ["N", 0.5093, 0.842, 0.0136], ["N", 0.5075, 0.3389, 0.014], ["N", 0.6749, 0.6744, 0.0125], ["N", 0.8416, 0.0086, 0.013], ["N", 0.6779, 0.1789, 0.013], ["N", 0.8434, 0.5094, 0.0132], ["N", 0.0087, 0.8431, 0.0133], ["N", 0.0078, 0.3406, 0.0128], ["Ga", 0.1679, 0.6683, 0.0542], ["Ga", 0.3335, 0.0001, 0.0545], ["Ga", 0.1665, 0.1678, 0.0537], ["Ga", 0.3326, 0.4998, 0.054], ["Ga", 0.5012, 0.8344, 0.0542], ["Ga", 0.5012, 0.3335, 0.0544], ["Ga", 0.6687, 0.6684, 0.0537], ["Ga", 0.8351, 0.0018, 0.0537], ["Ga", 0.669, 0.169, 0.0537], ["Ga", 0.8345, 0.5013, 0.0538], ["Ga", 0.0012, 0.8349, 0.0536], ["Ga", 0.0011, 0.3338, 0.0536], ["N", 0.0, 0.5, 0.0674], ["N", 0.1667, 0.8333, 0.0674], ["N", 0.0, 0.0, 0.0674], ["N", 0.1667, 0.3333, 0.0674], ["N", 0.3333, 0.6667, 0.0674], ["N", 0.3333, 0.1667, 0.0674], ["N", 0.5, 0.5, 0.0674], ["N", 0.6667, 0.8333, 0.0674], ["N", 0.5, 0.0, 0.0674], ["N", 0.6667, 0.3333, 0.0674], ["N", 0.8333, 0.6667, 0.0674], ["N", 0.8333, 0.1667, 0.0674], ["Ga", 0.0, 0.5, 0.1082], ["Ga", 0.1667, 0.8333, 0.1082], ["Ga", 0.0, 0.0, 0.1082], ["Ga", 0.1667, 0.3333, 0.1082], ["Ga", 0.3333, 0.6667, 0.1082], ["Ga", 0.3333, 0.1667, 0.1082], ["Ga", 0.5, 0.5, 0.1082], ["Ga", 0.6667, 0.8333, 0.1082], ["Ga", 0.5, 0.0, 0.1082], ["Ga", 0.6667, 0.3333, 0.1082], ["Ga", 0.8333, 0.6667, 0.1082], ["Ga", 0.8333, 0.1667, 0.1082], ["N", 0.1667, 0.6667, 0.1215], ["N", 0.3333, 1.0, 0.1215], ["N", 0.1667, 0.1667, 0.1215], ["N", 0.3333, 0.5, 0.1215], ["N", 0.5, 0.8333, 0.1215], ["N", 0.5, 0.3333, 0.1215], ["N", 0.6667, 0.6667, 0.1215], ["N", 0.8333, 1.0, 0.1215], ["N", 0.6667, 0.1667, 0.1215], ["N", 0.8333, 0.5, 0.1215], ["N", 0.0, 0.8333, 0.1215], ["N", 1.0, 0.3333, 0.1215], ["Ga", 0.1667, 0.6667, 0.1623], ["Ga", 0.3333, 1.0, 0.1623], ["Ga", 0.1667, 0.1667, 0.1623], ["Ga", 0.3333, 0.5, 0.1623], ["Ga", 0.5, 0.8333, 0.1623], ["Ga", 0.5, 0.3333, 0.1623], ["Ga", 0.6667, 0.6667, 0.1623], ["Ga", 0.8333, 1.0, 0.1623], ["Ga", 0.6667, 0.1667, 0.1623], ["Ga", 0.8333, 0.5, 0.1623], ["Ga", 0.0, 0.8333, 0.1623], ["Ga", 1.0, 0.3333, 0.1623], ["N", 0.0, 0.5, 0.1756], ["N", 0.1667, 0.8333, 0.1756], ["N", 0.0, 0.0, 0.1756], ["N", 0.1667, 0.3333, 0.1756], ["N", 0.3333, 0.6667, 0.1756], ["N", 0.3333, 0.1667, 0.1756], ["N", 0.5, 0.5, 0.1756], ["N", 0.6667, 0.8333, 0.1756], ["N", 0.5, 0.0, 0.1756], ["N", 0.6667, 0.3333, 0.1756], ["N", 0.8333, 0.6667, 0.1756], ["N", 0.8333, 0.1667, 0.1756], ["Ga", 0.0, 0.5, 0.2164], ["Ga", 0.1667, 0.8333, 0.2164], ["Ga", 0.0, 0.0, 0.2164], ["Ga", 0.1667, 0.3333, 0.2164], ["Ga", 0.3333, 0.6667, 0.2164], ["Ga", 0.3333, 0.1667, 0.2164], ["Ga", 0.5, 0.5, 0.2164], ["Ga", 0.6667, 0.8333, 0.2164], ["Ga", 0.5, 0.0, 0.2164], ["Ga", 0.6667, 0.3333, 0.2164], ["Ga", 0.8333, 0.6667, 0.2164], ["Ga", 0.8333, 0.1667, 0.2164], ["N", 0.1667, 0.6667, 0.2297], ["N", 0.3333, 1.0, 0.2297], ["N", 0.1667, 0.1667, 0.2297], ["N", 0.3333, 0.5, 0.2297], ["N", 0.5, 0.8333, 0.2297], ["N", 0.5, 0.3333, 0.2297], ["N", 0.6667, 0.6667, 0.2297], ["N", 0.8333, 1.0, 0.2297], ["N", 0.6667, 0.1667, 0.2297], ["N", 0.8333, 0.5, 0.2297], ["N", 0.0, 0.8333, 0.2297], ["N", 1.0, 0.3333, 0.2297], ["H", 0.3333, 1.0, 0.251], ["H", 0.1667, 0.1667, 0.251], ["H", 0.3333, 0.5, 0.251], ["H", 0.5, 0.8333, 0.251], ["H", 0.6667, 0.6667, 0.251], ["H", 0.6667, 0.1667, 0.251], ["H", 0.8333, 0.5, 0.251], ["H", 0.0, 0.8333, 0.251], ["H", 1.0, 0.3333, 0.251], ["N", 0.0926, 0.9608, 0.6787], ["O", 0.8323, 0.0849, 0.8078], ["N", 0.287, 0.3008, 0.833], ["N", 0.1573, 0.3262, 0.6256], ["Al", 0.4753, 0.6435, 0.638], ["Al", 0.5167, 0.8586, 0.9504], ["Al", 0.8167, 0.3122, 0.6367], ["O", 0.8764, 0.8626, 0.804], ["N", 0.782, 0.1426, 0.719], ["N", 0.9684, 0.4101, 0.9104], ["Al", 0.6428, 0.2575, 0.7965], ["Al", 0.4438, 0.7349, 0.7951], ["N", 0.8286, 0.451, 0.7589], ["Al", 0.0196, 0.847, 0.9455], ["N", 0.6407, 0.5957, 0.7655], ["O", 0.5078, 0.9297, 0.7148], ["Si", 0.5117, 0.485, 0.7876], ["Si", 0.3649, 0.1834, 0.8968], ["Al", 0.4776, 0.1685, 0.736], ["Al", 0.1936, 0.6837, 0.9474], ["O", 0.2164, 0.712, 0.7147], ["O", 0.5671, 0.3922, 0.8074], ["Al", 0.9289, 0.7668, 0.825], ["Si", 0.9887, 0.6552, 0.6379], ["Al", 0.9614, 0.3777, 0.8403], ["N", 0.3053, 0.3009, 0.6741], ["N", 0.8252, 0.7119, 0.8575], ["Al", 0.2623, 0.4015, 0.8071], ["N", 0.4198, 0.5623, 0.9115], ["N", 0.2523, 0.4285, 0.7255], ["Si", 0.7704, 0.9219, 0.7991], ["N", 0.9762, 0.986, 0.6251], ["N", 0.6704, 0.356, 0.9582], ["O", 0.6815, 0.8793, 0.9609], ["O", 0.9877, 0.6511, 0.6733], ["Al", 0.617, 0.9901, 0.7488], ["O", 0.2819, 0.1582, 0.6253], ["O", 0.5033, 0.872, 0.9136], ["N", 0.5539, 0.5023, 0.8623], ["N", 0.4241, 0.192, 0.8646], ["N", 0.4493, 0.8488, 0.7667], ["Si", 0.3406, 0.3639, 0.7417], ["Al", 0.8973, 0.0951, 0.7417], ["Al", 0.6535, 0.981, 0.6345], ["Al", 0.3466, 0.0118, 0.9486], ["N", 0.485, 0.0978, 0.8106], ["Si", 0.9208, 0.2465, 0.7971], ["Al", 0.4062, 0.9852, 0.7814], ["N", 0.0134, 0.6775, 0.8103], ["Al", 0.9482, 0.7906, 0.6914], ["Al", 0.9651, 0.5275, 0.7874], ["O", 0.6287, 0.9645, 0.6706], ["N", 0.0291, 0.8506, 0.906], ["Al", 0.4891, 0.3272, 0.9504], ["N", 0.7564, 0.9348, 0.7617], ["N", 0.1188, 0.8107, 0.6257], ["N", 0.7103, 0.5943, 0.9065], ["Al", 0.0108, 0.3573, 0.945], ["Al", 0.641, 0.1069, 0.6923], ["Al", 0.8153, 0.8138, 0.6359], ["N", 0.1847, 0.8431, 0.959], ["Al", 0.7584, 0.5377, 0.9402], ["Al", 0.1959, 0.8604, 0.8915], ["O", 0.5194, 0.9984, 0.6213], ["N", 0.8174, 0.6947, 0.7206], ["N", 0.8233, 0.6425, 0.6259], ["N", 0.1482, 0.485, 0.6723], ["Al", 0.9838, 0.1537, 0.637], ["N", 0.992, 0.054, 0.8585], ["Si", 0.8226, 0.3019, 0.7433], ["Al", 0.5007, 0.8603, 0.842], ["Al", 0.6794, 0.187, 0.9475], ["N", 0.2056, 0.1595, 0.9078], ["N", 0.8695, 0.6882, 0.9596], ["O", 0.7981, 0.7731, 0.6711], ["N", 0.3582, 0.6835, 0.9602], ["N", 0.6406, 0.1829, 0.7574], ["Al", 0.1075, 0.1219, 0.692], ["Si", 0.5203, 0.0232, 0.8978], ["O", 0.1223, 0.5347, 0.7744], ["O", 0.7708, 0.4276, 0.8709], ["O", 0.5291, 0.1813, 0.6972], ["N", 0.4798, 0.3399, 0.9132], ["Si", 0.7288, 0.548, 0.8708], ["Si", 0.3087, 0.314, 0.6383], ["Al", 0.7976, 0.305, 0.8902], ["Al", 0.3368, 0.8502, 0.7349], ["Al", 0.4535, 0.3287, 0.841], ["O", 0.0541, 0.5218, 0.9624], ["Al", 0.3978, 0.0401, 0.8455], ["N", 0.01, 0.0121, 0.958], ["N", 0.4412, 0.5693, 0.808], ["Al", 0.1044, 0.4316, 0.7455], ["O", 0.7867, 0.2632, 0.6715], ["Al", 0.4755, 0.3122, 0.6904], ["O", 0.6828, 0.3473, 0.6241], ["N", 0.2143, 0.6895, 0.9071], ["Al", 0.1105, 0.1979, 0.8387], ["N", 0.3426, 0.3673, 0.7755], ["O", 0.4708, 0.7155, 0.8638], ["N", 0.9434, 0.2586, 0.7618], ["N", 0.3638, 0.0216, 0.9094], ["N", 0.3106, 0.6226, 0.6234], ["Al", 0.2982, 0.4745, 0.6886], ["O", 0.0407, 0.1086, 0.725], ["O", 0.4828, 0.4787, 0.9636], ["Si", 0.0846, 0.5433, 0.891], ["N", 0.5139, 0.0209, 0.9615], ["N", 0.1774, 0.3468, 0.9559], ["Al", 0.6576, 0.6499, 0.6926], ["Si", 0.1595, 0.4946, 0.6376], ["Al", 0.7187, 0.7629, 0.7455], ["N", 0.6182, 0.8293, 0.8181], ["O", 0.6191, 0.4733, 0.6756], ["N", 0.0679, 0.3176, 0.8177], ["N", 0.5238, 0.9954, 0.8641], ["Al", 0.1634, 0.719, 0.834], ["N", 0.4729, 0.4621, 0.6257], ["Al", 0.129, 0.9706, 0.6417], ["N", 0.6479, 0.8071, 0.6243], ["N", 0.9948, 0.495, 0.6264], ["N", 0.8496, 0.186, 0.9574], ["Al", 0.5499, 0.6497, 0.8403], ["N", 0.3367, 0.0045, 0.7484], ["N", 0.4733, 0.6343, 0.6764], ["Al", 0.3986, 0.7025, 0.8971], ["N", 0.4511, 0.3214, 0.7274], ["O", 0.994, 0.1747, 0.6736], ["Al", 0.8452, 0.0095, 0.9437], ["Al", 0.3539, 0.5139, 0.947], ["N", 0.8478, 0.9646, 0.9054], ["N", 0.2187, 0.8796, 0.8542], ["N", 0.3331, 0.1656, 0.9618], ["Al", 0.7633, 0.5572, 0.7471], ["N", 0.6653, 0.1633, 0.9103], ["N", 0.0842, 0.5463, 0.8567], ["Al", 0.6501, 0.4804, 0.6387], ["Al", 0.0499, 0.0258, 0.8924], ["Al", 0.5359, 0.8125, 0.693], ["O", 0.628, 0.7663, 0.716], ["Al", 0.8541, 0.0712, 0.874], ["Al", 0.9249, 0.2696, 0.6927], ["N", 0.8249, 0.1551, 0.6235], ["N", 0.8429, 0.3411, 0.8089], ["Si", 0.5187, 0.496, 0.8993], ["N", 0.9737, 0.4139, 0.7177], ["Al", 0.1795, 0.1767, 0.9449], ["Al", 0.8425, 0.7846, 0.8943], ["O", 0.3409, 0.7644, 0.8206], ["O", 0.8638, 0.2323, 0.8649], ["Al", 0.0831, 0.5767, 0.6961]]}, "definitions": "The barrier for holes is the channel's valence edge less the insulator's, and that for electrons is the insulator's conduction edge less the channel's. By our own rule, the glass's valence edge passes over one filled level for every 20 anions, which in oxides usually puts it 0.2 to 0.7 eV under the highest, and with nitrogen can put it further. Its conduction edge passes over up to as many empty levels that are spread over fewer than ten atoms.", "run_times": ["r²SCAN and HSE06 on the channel's crystal (4 atoms): 11 s on 16 vCPUs (Intel Xeon).", "melt, quench and vibrations of the glass with PET-MAD, 6 runs (131 atoms): 1,709 to 1,812 s each on 4 vCPUs (Intel Xeon).", "r²SCAN relaxation of the glass in the DFT code, 6 runs (131 atoms): 104 to 210 s each on 16 vCPUs (AMD EPYC, Intel Xeon).", "levels of the glass in the DFT code, once with HSE06 and twice with dielectric-dependent PBE0, 6 runs (131 atoms): 132 to 283 s each on 16 vCPUs (AMD EPYC).", "melt and quench of the insulator on the channel with PET-MAD, 10 runs (319 atoms): 849 to 1,634 s each on 16 vCPUs (AMD EPYC, Intel Xeon).", "r²SCAN relaxation of the stack in the DFT code, 10 runs (409 atoms): 295 to 2,031 s each on 16 vCPUs (AMD EPYC, Intel Xeon)."]}